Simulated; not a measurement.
{"what": "The passage of one Mg atom through monolayer h-BN with a divacancy.", "series": ["Metals through monolayer h-BN with a divacancy (the metal changes)", "Mg through openings in monolayer h-BN (the opening changes)", "Mg through sheets with a divacancy (the sheet changes)"], "method": "Plane-wave PAW DFT in our DFT code, with a smooth cutoff about 510 eV, Gaussian smearing of 0.01 eV, a dipole correction and a search for lower electronic states at each minimum and top. Structures, and every value that names no other method, are from r²SCAN+rVV10 on Γ alone, at its own lattice constant. The values of HSE06+rVV10, rev-vdW-DF2, RPBE are single points at those structures, and not their own minima or saddles. HSE06's rVV10 has our DFT code's own fitted damping. RPBE has no dispersion. The periodic cell is neutral, with one guest, and the sheet free-standing, with no substrate, metal film or field. Energies are static, with no zero-point or thermal terms, and with collinear spin and no spin–orbit coupling.", "search": "The learned potential PET-MAD-S 1.6 proposed the structures: it dropped the atom on up to ten spots of each face (or of one, where they're alike) and put it at 16 random places in the sheet, all within 2.5 Å of the defect's middle, and relaxed 4 ways through, of which 1 had its minima relaxed in DFT. The minima and tops given here were then relaxed in r²SCAN+rVV10, with every atom free and the cell fixed, the tops by a climbing elastic band. The atom was also dropped into the widest channel in r²SCAN+rVV10 itself. The path is the lowest over all those hops, which may be joined through copies by symmetry. Hops that looked far lower than the highest weren't climbed. No path was tried on which the atom stays behind in place of one of the sheet's, so a lower route may exist.", "lab_check": "The barriers are unchecked, as we found no measured one for a metal's passage through a known opening. Against related measurements, mostly on supported sheets or bulk crystals, r²SCAN+rVV10 missed two of our marks. Taking a top under the free atom's energy plus 0.3 eV as passable, it gave 4 of 5 reported outcomes (3 of them inferred with DFT's help), but not the only one that was blocked, Au at bilayer silica. For K on graphene it gave a binding 46% (0.46 eV) stronger, and a height just over 7% lower, than those on graphite, against marks of 25% and 7%. It met our marks on 6 bond lengths in graphene's holes (1.2% off on average; 4 are EXAFS fits of N-doped carbon powders) and on adatoms' sites and magnetism (5 of 6 right, but not Co's site).", "known_errors": "The search can miss a lower path or minimum. A second one, with other random starts and twice the effort, moved 5 of 58 random cases' barriers by over 0.1 eV: one down by 0.4 eV (53%), and four up by 8 to 14%. Another learned potential led DFT to a barrier over 0.1 eV lower in 2 of 27 (by 4 to 5%), and to such a deeper minimum in 1 of 28 (by 7% of its binding). Cells about twice as large moved 10 barriers by 0.05 eV on average (1.5% of their mean, but 45% of the smallest), and their binding energies by up to 7%, though the cases that depend most on the k-mesh weren't among them. In 4 cases VASP, on the same structures, differed by up to 0.02 eV in the barrier (at most 8%) and up to 0.13 eV in the binding energy (29% of that one).", "definitions": "A minimum counts if the guest has pulled none of the sheet's atoms from its place and lies within 3.3 Å of the defect's axis, or else only where no other was found. A landing is the lowest such one that an atom dropped from that side relaxed into, which can lie within the sheet, or at which the proposed paths stopped at over 0.5 Å from the middle on that side, if the way from there has the same top. A barrier is the path's top over that landing, so it leaves out the energy to get away again afterwards. The binding energy is the free atom's and the empty sheet's, less that of the deepest minimum that counts, which needn't lie on the path. A height is over the sheet's middle plane, as that lies about the atom. The solid metal is hcp Mg.", "empty_sheet": {"cell": "B35N35", "unstrained_lattice_constant_A": 2.499, "faces_are_alike": true, "widest_straight_channel_radius_to_the_nuclei_A": 1.9, "buckling_A": 0.02, "cell_moment_muB": {"r²SCAN+rVV10": 0.0, "HSE06+rVV10": 0.0, "rev-vdW-DF2": 0.0, "RPBE": 0.0}, "highest_filled_and_lowest_empty_level_from_the_upper_vacuum_eV": {"r²SCAN+rVV10": [-6.04, -4.43], "HSE06+rVV10": [-6.59, -4.02]}, "about": "This is the lowest form that was found from starts near the plain cut. One whose atoms have hopped to other sites could be lower.", "largest_move_as_the_opening_relaxed_A": 0.24}, "free_atom_moment_muB": {"r²SCAN+rVV10": 0.0, "HSE06+rVV10": 0.0, "rev-vdW-DF2": 0.0, "RPBE": 0.0}, "outcome": "In r²SCAN+rVV10 the opening holds the atom 5.7 eV more tightly than the perfect sheet does, so getting away costs more than passing.", "energies": {"barrier_from_above_eV": {"r²SCAN+rVV10": 0.19, "HSE06+rVV10": 0.18, "rev-vdW-DF2": 0.25, "RPBE": 0.29}, "binding_energy_eV": {"r²SCAN+rVV10": 5.81, "HSE06+rVV10": 5.82, "rev-vdW-DF2": 5.31, "RPBE": 4.89}, "top_over_the_free_atom_eV": {"r²SCAN+rVV10": -5.62, "HSE06+rVV10": -5.64, "rev-vdW-DF2": -5.06, "RPBE": -4.6}, "deepest_minimum_over_the_solid_metal_eV": {"r²SCAN+rVV10": -4.0}, "top_over_the_solid_metal_eV": {"r²SCAN+rVV10": -3.81}, "deepest_minimum_over_an_adatom_on_the_perfect_sheet_eV": {"r²SCAN+rVV10": -5.67, "HSE06+rVV10": -5.66, "rev-vdW-DF2": -5.16, "RPBE": -4.94}, "top_over_an_adatom_on_the_perfect_sheet_eV": {"r²SCAN+rVV10": -5.48, "HSE06+rVV10": -5.48, "rev-vdW-DF2": -4.91, "RPBE": -4.65}}, "agreement": {"barrier_from_above": "The 4 functionals span 0.11 eV (58% of r²SCAN+rVV10's value), and agree on the sign.", "binding_energy": "The 4 functionals span 0.93 eV (16% of r²SCAN+rVV10's value), and agree on the sign.", "top_over_the_free_atom": "The 4 functionals span 1.04 eV (19% of r²SCAN+rVV10's value), and agree on the sign."}, "landing_from_above": {"height_A": 0.86, "nearest_neighbours_A": {"N": [1.89, 1.89], "B": [2.43, 2.44]}, "guest_hirshfeld_moment_muB": 0.0, "guest_bader_charge_e": 1.67, "largest_move_of_a_sheet_atom_A": 0.76, "cell_moment_muB": {"r²SCAN+rVV10": 0.0, "HSE06+rVV10": 0.0, "rev-vdW-DF2": 0.0, "RPBE": 0.0}, "highest_filled_and_lowest_empty_level_from_the_upper_vacuum_eV": {"r²SCAN+rVV10": [-5.35, -2.45], "HSE06+rVV10": [-5.99, -2.31]}}, "top_of_the_path": {"height_A": 0.0, "nearest_neighbours_A": {"N": [1.87, 1.87], "B": [2.3, 2.3]}, "guest_hirshfeld_moment_muB": 0.0, "guest_bader_charge_e": 1.66, "largest_move_of_a_sheet_atom_A": 0.66, "cell_moment_muB": {"r²SCAN+rVV10": 0.0, "HSE06+rVV10": 0.0, "rev-vdW-DF2": 0.0, "RPBE": 0.0}, "highest_filled_and_lowest_empty_level_from_the_upper_vacuum_eV": {"r²SCAN+rVV10": [-5.71, -2.44], "HSE06+rVV10": [-6.32, -2.25]}, "energy_of_bending_the_sheet_alone_eV": 1.11}, "path": {"about": "From above to below, in r²SCAN+rVV10. Energies count from the landing from above, and the images' include the smearing's entropy.", "steps": [{"minimum_eV": 0.0, "height_A": 0.86, "nearest_neighbours_A": {"N": [1.89, 1.89], "B": [2.43, 2.44]}}, {"hop": "climbed", "top_eV": 0.19, "images_height_A": [0.86, 0.7, 0.0, -0.7, -0.86], "images_eV": [0.0, 0.07, 0.19, 0.07, 0.0], "images_cell_moment_muB": [0, 0, 0, 0, 0]}, {"minimum_eV": 0.0, "height_A": -0.86, "nearest_neighbours_A": {"N": [1.89, 1.89], "B": [2.43, 2.44]}}], "crosses_this_far_from_the_axis_A": 0.4}, "structures": {"about": "Cartesian positions in Å, from r²SCAN+rVV10, of the guest and of 24 of the sheet's atoms about its way.", "cell": [[14.996, 0.0, 0.0], [-7.498, 12.987, 0.0], [0.0, 0.0, 14.0]], "empty": ["B -1.95 2.53 0.00", "N -0.71 1.88 0.00", "N -1.90 3.98 0.00", "B 1.90 -3.95 0.00", "B 0.79 -1.63 0.00", "N 1.93 -2.51 0.00", "B 1.81 0.13 0.00", "N 3.14 -0.41 0.00", "B 0.60 2.41 0.00", "N 1.81 1.63 0.00", "B -0.63 4.66 0.00", "N 0.61 3.90 0.00", "B 3.19 -1.84 0.00", "B 4.37 0.33 0.00", "B 3.07 2.43 0.00", "N -4.39 -0.34 0.00", "B -4.35 -1.78 0.00", "N -3.07 -2.48 0.00", "B -3.17 0.42 0.00", "N -1.98 -0.32 -0.01", "N -3.20 1.85 0.00", "B -0.57 -3.87 0.00", "B -1.79 -1.72 0.00", "N -0.51 -2.38 0.00"], "landing_from_above": ["Mg -0.31 0.18 1.16", "B -1.86 2.56 0.46", "N -0.60 2.00 0.74", "N -1.88 3.99 0.13", "B 1.88 -3.98 -0.06", "B 0.69 -1.79 0.13", "N 1.90 -2.52 -0.02", "B 1.90 0.29 0.14", "N 3.13 -0.38 -0.02", "B 0.59 2.58 0.30", "N 1.83 1.74 0.17", "B -0.63 4.69 -0.01", "N 0.63 3.99 -0.02", "B 3.16 -1.82 -0.07", "B 4.39 0.36 -0.06", "B 3.10 2.49 0.02", "N -4.40 -0.36 0.12", "B -4.38 -1.80 -0.02", "N -3.14 -2.54 -0.03", "B -3.15 0.33 0.45", "N -2.02 -0.48 0.72", "N -3.12 1.80 0.44", "B -0.61 -3.94 0.02", "B -1.94 -1.80 0.29", "N -0.59 -2.46 0.16"], "top_of_the_path": ["Mg -0.37 0.21 0.00", "B -1.88 2.55 0.28", "N -0.65 1.94 0.65", "N -1.89 4.00 0.15", "B 1.89 -3.99 -0.06", "B 0.71 -1.81 -0.11", "N 1.91 -2.53 -0.05", "B 1.93 0.29 0.11", "N 3.15 -0.39 0.06", "B 0.57 2.56 0.39", "N 1.83 1.73 0.22", "B -0.63 4.70 0.15", "N 0.63 3.99 0.20", "B 3.17 -1.83 0.00", "B 4.40 0.36 0.07", "B 3.10 2.49 0.13", "N -4.41 -0.36 -0.15", "B -4.39 -1.80 -0.15", "N -3.14 -2.54 -0.20", "B -3.14 0.35 -0.28", "N -2.01 -0.41 -0.65", "N -3.11 1.80 0.00", "B -0.61 -3.93 -0.13", "B -1.93 -1.77 -0.39", "N -0.59 -2.45 -0.22"]}, "run_times": ["relaxation with r²SCAN+rVV10 in our DFT code (2 atoms): 4 s on 8 vCPUs (AMD EPYC).", "starting structures, relaxed by the learned potential PET-MAD-S 1.6 (70 atoms): 67 s on 4 vCPUs (AMD EPYC).", "r²SCAN+rVV10 relaxations in our DFT code, with searches for lower electronic states, 21 runs (70 to 71 atoms): 45 to 178 s each on 16 vCPUs (AMD EPYC).", "a search for resting places and paths, by the learned potential PET-MAD-S 1.6 (71 atoms): 358 s on 8 vCPUs (AMD EPYC).", "r²SCAN+rVV10 climbing elastic band in our DFT code, with a search for lower electronic states at its top, 2 runs (71 atoms): 165 to 296 s each on 16 vCPUs (AMD EPYC, Intel Xeon).", "single points in our DFT code, with searches for lower electronic states, by r²SCAN+rVV10, rev-vdW-DF2, RPBE, 4 runs (1 to 71 atoms): 58 to 99 s each on 16 vCPUs (AMD EPYC, Intel Xeon).", "HSE06+rVV10 single point in our DFT code, started from r²SCAN+rVV10's, with searches for lower electronic states, 4 runs (1 to 71 atoms): 15 to 26 s each on one H200.", "single points in our DFT code, with searches for lower electronic states, by r²SCAN+rVV10 (70 atoms): 128 s on 16 vCPUs (AMD EPYC).", "r²SCAN+rVV10 relaxation of the solid metal in our DFT code (2 atoms): 10 s on 8 vCPUs (AMD EPYC)."]}